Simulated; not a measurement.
{"formula": "Au2F", "space_group": "C2", "property": "Mössbauer parameters", "of": {"nucleus": "197Au"}, "method": {"name": "r²SCAN", "program": "dft", "known_error": "Those of linear gold(I) were 11 to 38% too small, and those of square-planar gold(III) up to 1.9 mm/s off, most of all where the measured one is near zero."}, "notes": ["Spin–orbit coupling is left out, which can move the gradients at and beside Au. In our tests it moved some heavy elements' by next to nothing, and Bi's in Bi₂Se₃ by over half."], "structure": {"cell": {"a": 5.04, "b": 2.868, "c": 6.902, "beta": 109.41}, "sites": [["Au", "4c", 0.0002, 0, 0.6881], ["F", "2a", 0, 0.0398, 0]], "relaxed_in": "r²SCAN", "starting_structure": "a guess, made by putting other elements into another crystal's structure, and relaxing or resizing it with learned potentials"}, "values": {"sites": {"Au": {"isomer_shift_mm_per_s": null, "quadrupole_splitting_mm_per_s": -1.37, "Vzz_1e21_V_per_m2": -12.9, "asymmetry": 0.12, "Vzz_axis": "towards a neighbouring F"}}}, "ground_state": {"method": "r²SCAN", "program": "dft", "energy_above_hull_meV_per_atom": 34, "magnetic_order": "none"}, "notes_on_the_results": {"notes": ["The parameters are for atoms at rest. Velocities are for the γ ray of 77.3 keV. The splitting has the sign of eQVzz, for the ground level's tabulated quadrupole moment Q of +547 mb (Stone, IAEA, INDC(NDS)-0833, 2021).", "At Au the isomer shift comes out as −1.30 mm/s.", "By Löwdin's projections in the DFT code, Au's d orbitals hold 9.66 electrons, and dxy + dx²−y² − (dxz + dyz)/2 − dz² is +0.12, with z along the axis of Vzz. These counts move charge from anions to cations, so they compare only between sites with like neighbours, and to about 0.03 electron. A positive imbalance makes Vzz more positive, but uneven p orbitals, which aren't counted, often outweigh it.", "The isomer shift is against a source in Pt, from the density at the nucleus by a straight line that is fitted to the measured shifts of 12 sites. It misses those by nearly a fifth of their range, so the shift isn't given as a value.", "The remaining notes are on the crystal's structure and ground state.", "The crystal's relaxation began in space group P1 with 3 atoms in the primitive cell, and ended within 0.03 Å of the higher symmetry of space group C2."]}, "run_times": {"this_property": ["r²SCAN single point with electric field gradients (3 atoms, 21,280 k-points): 3.0 min on 16 vCPUs (Intel Xeon).", "r²SCAN single point with electric field gradients on a coarser k-mesh as a check (3 atoms, 8,400 k-points): 4.3 min on 4 vCPUs (Intel Xeon).", "r²SCAN single point (3 atoms, 4,784 k-points): 27 s on 16 vCPUs (AMD EPYC).", "Together these used 72 vCPU-minutes."]}}